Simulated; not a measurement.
{"title": "Diffusion of O through Mo₂C, as an interstitial", "series": ["Light impurities in Mo₂C, between the sites", "O in conducting carbides, between the sites"], "method": "Plane-wave PAW DFT in VASP 6.6.1, in a neutral periodic cell of the ideal crystal, of fixed size, with no spin–orbit coupling. The supercells have no spin, though PBEsol tested the guest's main structures for a moment. The learned potentials PET-MAD-S 1.6 and PET-OMAD-S 1.0 proposed structures and shaped the optimiser's steps, and give none of the values. r²SCAN relaxed them with quicker settings: a coarse 2×2×2 k-mesh, a smearing of 0.2 eV, a cutoff of 400 eV, and softer PAW datasets, some with fewer semicore shells. Those also gave the guest's force constants, by central differences with the host held still. Its final energies are single points at 500 eV, with the recommended or harder datasets, on a 5×5×4 mesh in the coarse mesh's density (Harris's energy), extrapolated from a smearing of 0.1 eV to none. For those each structure was given any symmetry that it had within 0.1 Å, and stretched to those datasets' lattice, which was relaxed at 800 eV. r²SCAN+rVV10, PBEsol and RPBE gave single points at those structures on the coarse mesh, stretched to each one's own lattice (for r²SCAN+rVV10 only to first order, by the pressure), and take r²SCAN's correction for the mesh and its force constants. Each relaxed its own gases and elements.", "search": "Between them the potentials found 24 forms and tried 122 paths. r²SCAN's runs on those that could matter numbered 52 for single points, 8 for relaxations and 9 for searches for saddles. Each new saddle that converged was followed down to its ends. Twenty random cases were searched again, harder and from another seed but with the same potentials. They gave no path that was over 0.02 eV (1%) lower. The guest may push out a host atom that stays near, but the crystal has no other defect. In a real film, grain boundaries are often much faster than the lattice.", "definitions": "A migration barrier is the highest saddle of the lowest path found on which the guest can travel without end in those directions, over its lowest form. Directions are on the conventional cell's three axes. The diffusivity is a lone interstitial's, from harmonic transition-state theory for each hop found, summed over the crystal's network of them. It counts only the guest's own vibrations, and leaves out the host's, tunnelling, recrossing, expansion, melting and changes of phase. The theory fails where a barrier is under a few kT, and an error of 0.1 eV is 0.75 decades at 400 °C. The activation energy and D₀ are those of the tangent to ln D against 1/kT. The permeability is the interstitials' steady flux times a film's thickness, with 1 bar of each named gas on one side and no guest on the other. It assumes a dilute solution, surfaces in equilibrium with the gases, and that no compound of the guest forms, so under a reactive gas it's only a coefficient, to be scaled down to the guest's real activity. A relaxation volume is the defect's swelling of the crystal at a fixed shape: the rise in the cell's pressure times its volume, over the bulk modulus for an even scaling of the perfect crystal. A free crystal's can differ much where the crystal is anisotropic or its atoms shift under pressure, and a small one even in sign. The strain energy is roughly what the even swelling would release, and hasn't been taken off.", "known_errors": "The main method was set against measurements of B, C, N or O in compounds: 1 of its activation energies was off by 8% (0.17 eV too high). That had too few cases for a verdict. Any other quantity here is unchecked. In tests, a still finer mesh moved barriers by up to 0.04 eV (3%) in eight cases, harder datasets at 600 eV by up to 0.01 eV (1%) in six, and a self-consistent density by as much in five. The fine mesh's own correction can be 0.2 eV (about 10%), so the path that the coarse one chose may not be quite the lowest. The cell's size wasn't tested. Relaxation volumes come from the coarse mesh, and were up to 12% off for five interstitials, and probably about 20% for copper's vacancy, though one doubtful test gave 50%. A hop that seemed to lie well under the highest had only one single point, which can miss its top.", "doubts": ["Some of these results are doubtful; see the notes after them."], "host": {"name": "Mo₂C", "structure": "anti-α-PbO₂ type", "space_group": "Pbcn (60)", "r²SCAN lattice constants, Å": [4.728, 6.056, 5.215], "r²SCAN bulk modulus, under a uniform stretch with no relaxation, GPa": 315, "supercell": "144 sites, about 12 Å or more from their images", "formation energy, eV per atom": {"r²SCAN": -0.17, "r²SCAN+rVV10": -0.17, "PBEsol": -0.2, "RPBE": -0.18}, "r²SCAN mean Bader charges, e": {"Mo": 0.77, "C": -1.54}}, "traps": "In r²SCAN, the C vacancy binds this guest by 1.32 eV. In r²SCAN, the Mo vacancy binds this guest by 1.16 eV. With vacancies in equilibrium, r²SCAN has at most about 10^-3 of the guests as interstitials at 400 °C. So a measured diffusivity would be that much lower, unless the guest moves faster with vacancies, which wasn't calculated. Such traps lower the effective diffusivity, but not the steady permeation by interstitials.", "values": {"migration barrier along [0 0 1], eV": {"static": {"r²SCAN": 0.86, "r²SCAN+rVV10": 0.84, "PBEsol": 0.91, "RPBE": 0.83}, "with zero-point energies": {"r²SCAN": 0.81, "r²SCAN+rVV10": 0.79, "PBEsol": 0.86, "RPBE": 0.78}}, "migration barrier in all three dimensions, eV": {"static": {"r²SCAN": 2.05, "r²SCAN+rVV10": 2.05, "PBEsol": 2.04, "RPBE": 1.94}, "with zero-point energies": {"r²SCAN": 2.0, "r²SCAN+rVV10": 2.01, "PBEsol": 2.0, "RPBE": 1.91}}, "agreement": "r²SCAN, r²SCAN+rVV10, PBEsol and RPBE put the lowest static barrier from 0.83 to 0.91 eV, a spread of 9% of r²SCAN's value.", "diffusivity in the fastest direction": {"direction, in r²SCAN at 400 °C": "along [0 0 1]", "log₁₀ D, with D in m²/s": {"100 °C": {"r²SCAN": -17.8, "r²SCAN+rVV10": -17.7, "PBEsol": -18.1, "RPBE": -17.3}, "400 °C": {"r²SCAN": -12.9, "r²SCAN+rVV10": -12.8, "PBEsol": -13.0, "RPBE": -12.6}, "800 °C": {"r²SCAN": -10.6, "r²SCAN+rVV10": -10.6, "PBEsol": -10.8, "RPBE": -10.4}}, "activation energy at 400 °C, eV": {"r²SCAN": 0.81, "r²SCAN+rVV10": 0.79, "PBEsol": 0.83, "RPBE": 0.78}, "log₁₀ D₀ at 400 °C, with D₀ in m²/s": {"r²SCAN": -6.8, "r²SCAN+rVV10": -6.9, "PBEsol": -6.9, "RPBE": -6.8}}, "diffusivity in the slowest direction": {"direction, in r²SCAN at 400 °C": "along [1 0 0]", "log₁₀ D, with D in m²/s": {"100 °C": {"r²SCAN": -33.3, "r²SCAN+rVV10": -33.4, "PBEsol": -33.7, "RPBE": -32.3}, "400 °C": {"r²SCAN": -21.2, "r²SCAN+rVV10": -21.3, "PBEsol": -21.6, "RPBE": -20.7}, "800 °C": {"r²SCAN": -15.6, "r²SCAN+rVV10": -15.7, "PBEsol": -16.0, "RPBE": -15.3}}, "activation energy at 400 °C, eV": {"r²SCAN": 2.0, "r²SCAN+rVV10": 2.01, "PBEsol": 2.01, "RPBE": 1.93}, "log₁₀ D₀ at 400 °C, with D₀ in m²/s": {"r²SCAN": -6.2, "r²SCAN+rVV10": -6.3, "PBEsol": -6.6, "RPBE": -6.2}}, "log₁₀ of the permeability in the fastest direction, in atoms m⁻¹ s⁻¹": {"under O₂": {"100 °C": {"r²SCAN": 11.9, "r²SCAN+rVV10": 13.1, "PBEsol": 10.3, "RPBE": 4.0}, "400 °C": {"r²SCAN": 14.2, "r²SCAN+rVV10": 14.9, "PBEsol": 13.4, "RPBE": 9.8}, "800 °C": {"r²SCAN": 15.4, "r²SCAN+rVV10": 15.8, "PBEsol": 14.9, "RPBE": 12.6}}, "under H₂O and H₂": {"100 °C": {"r²SCAN": -16.4, "r²SCAN+rVV10": -15.2, "PBEsol": -20.1, "RPBE": -22.8}, "400 °C": {"r²SCAN": -0.3, "r²SCAN+rVV10": 0.4, "PBEsol": -2.3, "RPBE": -3.8}, "800 °C": {"r²SCAN": 7.4, "r²SCAN+rVV10": 7.8, "PBEsol": 6.1, "RPBE": 5.1}}}}, "the lowest form, in r²SCAN": {"form": "The guest lies 1.72 Å from the nearest site, which is one of Mo. Site with no atom of its own within 0.7 Å: C (1.9 Å from the guest). An atom of C (3.3 Å from the guest) lies off the sites, or shares one.", "guest's nearest atoms' distances, Å": {"Mo": [1.92, 1.99, 2.0, 2.04]}, "guest's Bader charge, e": -1.2, "guest's Bader volume, Å³": 8.3, "quanta of the guest's vibrations, meV": [70, 71, 88], "relaxation volume, Å³": 8.9, "strain energy of the fixed cell, eV": 0.04, "atoms around the guest (x y z from it, Å)": "Mo -1.91 -0.04 0.05; Mo 0.75 1.65 -0.83; Mo 0.59 0.02 1.92; Mo 0.75 -1.67 -0.89; C 1.86 -0.02 -1.71; C 1.84 -1.50 0.95; Mo 3.06 -0.07 0.02; C -2.83 1.52 0.95; C -2.97 -0.03 -1.70; Mo 0.61 -0.04 -3.40; Mo -1.73 -1.52 -2.58; Mo -1.71 3.03 0.06; C -2.98 -1.54 0.94; Mo -1.78 1.52 -2.58; C -0.56 3.00 -1.69"}, "the highest saddle for travel along [0 0 1], in r²SCAN": {"on a hop in which": "the guest moves 0.98 Å", "form": "The guest lies 1.66 Å from the nearest site, which is one of Mo.", "guest's nearest atoms' distances, Å": {"Mo": [1.97, 1.98, 2.17, 2.21], "C": [2.53, 2.55]}, "guest's Bader charge, e": -1.19, "guest's Bader volume, Å³": 8.6, "quanta of the guest's vibrations across the path, meV": [45, 80], "relaxation volume, Å³": 7.5, "strain energy of the fixed cell, eV": 0.03, "atoms around the guest (x y z from it, Å)": "Mo 1.37 -1.41 0.18; Mo -1.41 0.51 1.30; Mo -1.18 -1.12 -1.44; Mo 1.19 1.85 0.24; C 2.44 0.33 -0.61; C -2.46 0.35 -0.59; Mo 1.24 0.37 -2.35; C 0.05 1.85 2.05; Mo -1.31 1.93 -1.51; C -0.08 -2.73 -0.57; Mo 1.14 0.30 2.98; Mo -1.26 -2.77 1.16; C 2.34 -1.16 2.04; C -2.39 -1.17 2.05; C -0.06 3.35 -0.58"}, "the highest saddle for travel in all three dimensions, in r²SCAN": {"on a hop in which": "the guest moves 1.62 Å", "form": "The guest lies 1.55 Å from the nearest site, which is one of Mo.", "guest's nearest atoms' distances, Å": {"Mo": [1.94, 1.98, 1.99, 2.39], "C": [2.28, 2.37, 2.43]}, "guest's Bader charge, e": -1.12, "guest's Bader volume, Å³": 8.0, "quanta of the guest's vibrations across the path, meV": [77, 88], "relaxation volume, Å³": 9.1, "strain energy of the fixed cell, eV": 0.05, "atoms around the guest (x y z from it, Å)": "Mo -1.10 0.42 -1.55; Mo -0.81 -1.08 1.45; Mo 1.76 0.66 0.64; C 0.59 2.18 -0.32; C -2.07 -1.11 -0.34; Mo -0.76 1.87 1.27; C 0.44 0.50 2.33; Mo 1.57 -1.07 -2.09; C 2.69 -1.02 -0.33; Mo -0.84 -2.58 -1.23; C 0.43 0.47 -2.98; Mo 1.59 -2.59 0.54; Mo -3.19 0.44 0.53; Mo 1.57 1.98 -2.09"}, "path": {"about": "These hops can be repeated without end, with any steps between forms that differ by under 0.35 Å, which are taken to have no barrier and aren't listed. Energies here are r²SCAN's with the quicker settings, which can be 0.1 eV or more off, over form A, which is the lowest. A form with no energy wasn't fully relaxed in DFT, and its shape may be a learned potential's. A is in none of these hops, so the barrier includes their forms' height over it, and reaching them from A may cost more.", "forms": {"A": {"energy, eV": 0.0, "form": "The guest lies 1.72 Å from the nearest site, which is one of Mo. Site with no atom of its own within 0.7 Å: C (1.9 Å from the guest). An atom of C (3.3 Å from the guest) lies off the sites, or shares one.", "guest's nearest atoms' distances, Å": {"Mo": [1.92, 1.99, 2.0, 2.04]}}, "B": {"energy, eV": 0.14, "form": "The guest lies 2.04 Å from the nearest site, which is one of Mo.", "guest's nearest atoms' distances, Å": {"Mo": [2.09, 2.09, 2.14, 2.14, 2.38, 2.38], "C": [2.49, 2.49]}}, "C": {"energy, eV": 0.76, "form": "The guest lies 1.5 Å from the nearest site, which is one of Mo.", "guest's nearest atoms' distances, Å": {"Mo": [1.96, 1.97, 2.18, 2.29]}}, "D": {"energy, eV": 0.14, "form": "The guest lies 1.54 Å from the nearest site, which is one of Mo.", "guest's nearest atoms' distances, Å": {"Mo": [1.94, 1.97, 2.02, 2.04], "C": [2.3, 2.48, 2.48]}}}, "hops": [{"from": "B", "to": "C", "in which": "the guest moves 0.98 Å", "top, eV": 0.87}, {"from": "C", "to": "D", "in which": "the guest moves 0.89 Å", "top, eV": 0.77}, {"from": "D", "to": "C", "in which": "the guest moves 0.98 Å", "top, eV": 0.82}, {"from": "C", "to": "B", "in which": "the guest moves 0.98 Å", "top, eV": 0.87}]}, "notes_on_the_results": {"doubts": ["This crystal has empty places, and in the lowest interstitial at least one of its atoms has left its own site, which may take a high barrier. The values assume that such an atom stays near, though it may go off altogether and leave the guest with a vacancy. By the quicker settings, the guest in the undisturbed crystal lies about 0.1 eV higher, and would have a higher solution energy, a stronger binding to vacancies and perhaps a lower barrier, by up to that much."]}, "run_times": ["a perfect crystal, relaxed in r²SCAN in VASP, 4 runs (1 to 12 atoms): 68 to 1,461 s each on 32 vCPUs (AMD EPYC, Intel Xeon).", "a perfect crystal, relaxed in PBEsol in VASP, 3 runs (1 to 12 atoms): 40 to 819 s each on 32 vCPUs (AMD EPYC).", "a perfect crystal, relaxed in RPBE in VASP, 3 runs (1 to 12 atoms): 35 to 902 s each on 32 vCPUs (AMD EPYC, Intel Xeon).", "a perfect crystal, relaxed in r²SCAN+rVV10 in VASP, 3 runs (1 to 12 atoms): 50 to 835 s each on 32 vCPUs (AMD EPYC, Intel Xeon).", "a reference gas, relaxed in r²SCAN in VASP, with its vibrations, 3 runs (2 to 3 atoms): 197 to 478 s each on 16 vCPUs (AMD EPYC).", "a reference gas, relaxed in PBEsol in VASP, with its vibrations, 3 runs (2 to 3 atoms): 195 to 297 s each on 16 vCPUs (AMD EPYC, Intel Xeon).", "a reference gas, relaxed in RPBE in VASP, with its vibrations, 3 runs (2 to 3 atoms): 90 to 297 s each on 16 vCPUs (AMD EPYC, Intel Xeon).", "a reference gas, relaxed in r²SCAN+rVV10 in VASP, with its vibrations, 3 runs (2 to 3 atoms): 550 to 1,077 s each on 16 vCPUs (AMD EPYC).", "single points in r²SCAN and r²SCAN+rVV10 in VASP, with Bader charges by critic2, and r²SCAN's levels on the fine mesh, 10 runs (144 to 145 atoms): 6,615 to 23,291 s each on 32 vCPUs (AMD EPYC, Intel Xeon).", "a PBEsol single point in VASP, on the coarse mesh, 10 runs (144 to 145 atoms): 1,080 to 2,541 s each on 16 vCPUs (AMD EPYC, Intel Xeon).", "a RPBE single point in VASP, on the coarse mesh, 10 runs (144 to 145 atoms): 1,718 to 2,737 s each on 16 vCPUs (AMD EPYC, Intel Xeon).", "a search for forms and paths with the learned potential PET-MAD-S 1.6, which only proposes structures (145 atoms): 2,337 s on 8 vCPUs (AMD EPYC).", "a search for forms and paths with the learned potential PET-OMAD-S 1.0, which only proposes structures (145 atoms): 1,856 s on 8 vCPUs (AMD EPYC).", "the choice of the next runs, with any further paths from the learned potential PET-MAD-S 1.6, 11 runs: 2 to 3 s each on 4 vCPUs (AMD EPYC, Intel Xeon).", "a r²SCAN single point in VASP, to screen a proposed structure, 52 runs (145 atoms): 1,010 to 3,080 s each on 16 vCPUs (AMD EPYC, Intel Xeon).", "a r²SCAN relaxation in VASP, with the guest's force constants, 8 runs (145 atoms): 4,824 to 14,329 s each on 32 vCPUs (AMD EPYC, Intel Xeon).", "a r²SCAN search for a saddle in VASP, with the guest's force constants and a descent to its ends, 9 runs (145 atoms): 6,795 to 25,345 s each on 32 vCPUs (AMD EPYC, Intel Xeon).", "PBEsol single points in VASP, with and without spin, 2 runs (145 atoms): 3,278 to 5,013 s each on 16 vCPUs (AMD EPYC, Intel Xeon)."]}